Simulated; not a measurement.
{"formula": "C13H9Cl2N5O2S", "space_group": "P-1", "property": "refractive index and optical absorption", "method": {"name": "r²SCAN+rVV10 by independent particles, moved to HSE06's gap, without excitons, local fields, phonons or spin–orbit coupling", "program": "dft", "known_error": "In our tests on three crystals of molecules or rare-gas atoms the refractive index was 6 to 9% too high, partly because their relaxed cells are denser than the measured ones."}, "notes": ["Local fields, which are strong in a molecule or a molecular ion, would lower the index most along its bonds, and can halve the birefringence, though they hardly changed a carbonate's.", "The onsets rest on HSE06's gap, which is too narrow in such crystals, and leave out excitons, which lower a real edge and so take back much of that error, or reverse it. In our two tests, that gap lay 0.3 and 0.4 eV above the measured edge of absorption.", "Coordinates of k are in the reciprocal axes of the conventional cell.", "The remaining notes are on the crystal's structure and ground state.", "In a crystal of molecules, the gap in r²SCAN+rVV10 was typically 35 to 45% narrower than by G₀W₀ in our tests."], "values": {"refractive_index_at_long_wavelengths": 1.8, "electronic_permittivity": 3.26, "refractive_index_at_589_nm": 1.85, "refractive_index_at_589_nm_by_polarisation": {"at 41° from c": 1.67, "at 51° from c": 1.88, "at 22° from a": 1.99}, "birefringence_at_long_wavelengths": 0.283, "birefringence_at_589_nm": 0.315, "abbe_number": 23, "onset_of_direct_absorption_at_1_per_μm_eV": 4.58, "onset_above_band_gap_eV": 0.06, "onset_of_direct_absorption_at_10_per_μm_eV": 4.76, "direct_absorption_at_589_nm_per_μm": 0, "efficiency_of_an_ideal_solar_cell_0.5_μm_thick_by_direct_absorption_percent": 0.0}, "structure": {"cell": {"a": 7.427, "b": 8.394, "c": 12.808, "alpha": 89.16, "beta": 84.23, "gamma": 64.5}, "sites": [["C", "2i", 0.0295, 0.2348, 0.0153], ["C", "2i", 0.0482, 0.2963, 0.9146], ["C", "2i", 0.1818, 0.1902, 0.0802], ["C", "2i", 0.2239, 0.3139, 0.8805], ["C", "2i", 0.2616, 0.1598, 0.3683], ["C", "2i", 0.3327, 0.9576, 0.6976], ["C", "2i", 0.3359, 0.279, 0.3331], ["C", "2i", 0.3546, 0.2076, 0.0452], ["C", "2i", 0.3763, 0.2694, 0.9459], ["C", "2i", 0.379, 0.7172, 0.4627], ["C", "2i", 0.3907, 0.9813, 0.371], ["C", "2i", 0.4047, 0.0799, 0.6635], ["C", "2i", 0.4608, 0.7791, 0.6986], ["H", "2i", 0.1037, 0.2043, 0.3937], ["H", "2i", 0.1287, 0.2825, 0.6446], ["H", "2i", 0.1618, 0.144, 0.1579], ["H", "2i", 0.1742, 1.0045, 0.7229], ["H", "2i", 0.2341, 0.4173, 0.3316], ["H", "2i", 0.4024, 0.6854, 0.7241], ["H", "2i", 0.4725, 0.1726, 0.0964], ["H", "2i", 0.5103, 0.2845, 0.9182], ["H", "2i", 0.4759, 0.3386, 0.5082], ["O", "2i", 0.0941, 0.5623, 0.741], ["O", "2i", 0.4602, 0.3907, 0.7519], ["N", "2i", 0.0923, 0.7613, 0.4202], ["N", "2i", 0.1255, 0.8893, 0.3807], ["N", "2i", 0.2465, 0.6516, 0.4725], ["N", "2i", 0.2684, 0.2617, 0.6631], ["N", "2i", 0.3069, 0.8645, 0.4069], ["S", "2i", 0.2626, 0.3984, 0.7559], ["Cl", "2i", 0.1412, 0.6559, 0.1642], ["Cl", "2i", 0.1842, 0.7871, 0.9383]], "relaxed_in": "r²SCAN+rVV10", "starting_structure": "a measured one from the Crystallography Open Database"}, "ground_state": {"method": "r²SCAN+rVV10", "program": "dft", "energy_above_hull_meV_per_atom": 370, "magnetic_order": "none"}, "notes_on_the_results": {"notes": ["Every transition is moved up by 0.79 eV, which makes the least direct gap 4.56 eV, as in HSE06. The band gap in HSE06 is 4.52 eV, and without phonons nothing is absorbed between the two.", "The transition across r²SCAN+rVV10's least direct gap, at the zone-boundary point k = (0.5, 0.5, 0), is forbidden or nearly so: its Kane energy 2|p|²/m is under 0.01 eV. The first transition at that point whose mean Kane energy is 1 eV or more lies 0.59 eV higher.", "Some polarisation reaches 1 per μm at 4.56 eV, and at 4.73 eV all of them do, a spread of 0.17 eV. The first polarisation lies at 21° from a and the last nearly perpendicular to the ac plane, 87° apart.", "Up to 12 eV, the mean ε₂, smoothed by 0.1 eV, has peaks of 5.2 at 5.5 eV and 1.5 at 7.4 eV."]}, "run_times": {"this_property": ["HSE06 single point with band energies (64 atoms, 12 k-points, bands at 7 k-points): 43 s on 32 vCPUs (Intel Xeon).", "r²SCAN+rVV10 single point with independent-particle optics (64 atoms, 32 k-points, 8-point k-mesh for the optics, 284 bands, k·p interpolation between the k-points): 41 s on 16 vCPUs (AMD EPYC).", "r²SCAN+rVV10 single point with independent-particle optics (64 atoms, 32 k-points, 1 k-point for the optics, 101 empty bands): 33 s on 16 vCPUs (AMD EPYC).", "Together these used 43 vCPU-minutes."]}}